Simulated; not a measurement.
{"formula": "Ag6SiO4(SeO4)", "space_group": "I4_1/amd", "property": "point defect", "of": {"defect": "Si vacancy"}, "method": {"name": "r²SCAN supercell at one k-point, searched from several starting structures in PBEsol, corrected for its size, and set against HSE06's band edges", "program": "VASP 6.6.1, with our DFT code for the band edges and the permittivity, and pydefect 0.10.1 for the correction", "known_error": "This sort of defect wasn't checked systematically, but donors' levels deeper than 0.1 eV were 0.4 eV from measured ones on average, and anion vacancies' 0.6 eV; formation energies were 0.5 eV off for Schottky and Frenkel pairs, nearly all in halides, and a like calculation of neutral oxygen vacancies was 0.8 eV off; those tests had no host whose gap r²SCAN closes."}, "notes": ["Charges from +2 to −4 were calculated, in a supercell of 64 atoms whose images lie 9.9 Å apart. There, at one mean-value k-point, away from Γ, VASP relaxed 42 defect structures with PBEsol, and then, with r²SCAN, the best at each charge that the defect held. A relaxation stops, often at its first step in the second functional, once it is predicted to gain under 4 meV more in the first or 8 meV in the second, and that gain is counted. One that runs out of steps may have up to 50 meV left. The size correction (after Kumagai and Oba) uses a static permittivity of 8.2 to 9.0 by axis, from our DFT code's perturbation theory with r²SCAN. That functional gives this crystal next to no gap, so the permittivity is a rough one, from a coarse k-mesh that avoids the points of high symmetry.", "At a charge of −2 or above, the vacancy's holes can bond the anions around it in many ways. So further starting structures brought those anions together, or moved one towards the empty site. The most promising new structures, if any, were also relaxed in r²SCAN, and count where it finds them clearly lower. A still lower one isn't ruled out.", "The remaining notes are on the crystal's structure and ground state.", "r²SCAN puts Cu's and Ag's filled d levels too high, so such a compound's gap is typically 0.8 to 1.5 eV too narrow, and can close."], "caution": "Some of these results are doubtful; see the notes after them.", "values": {"host_band_gap_eV": 0.81, "stable_charges": [0], "transition_levels": [], "formation_energy_with_fermi_level_at_valence_band_top_eV": {"+1": 4.57, "0": 3.78, "-1": 5.09}, "formation_energy_with_fermi_level_in_mid_gap_eV": 3.78, "growth_for_these_energies": {"chemical_potentials_from_elements_at_0_K_eV": {"Si": -8.12}, "in_equilibrium_with": ["solid Ag₃O from the Materials Project", "solid SiO₂ from the Materials Project", "solid Ag₂SeO₃ from the Materials Project"]}}, "structure": {"origin_choice": 2, "cell": {"a": 7.024, "c": 18.122}, "sites": [["Ag", "8e", 0, 0.25, 0.111], ["Ag", "16f", 0.2022, 0, 0], ["Si", "4a", 0, 0.75, 0.125], ["Se", "4b", 0, 0.25, 0.375], ["O", "16h", 0, 0.057, 0.4268], ["O", "16h", 0, 0.0577, 0.8231]], "relaxed_in": "r²SCAN", "starting_structure": "a guess, made by putting other elements into another crystal's structure, and relaxing or resizing it with learned potentials"}, "ground_state": {"method": "r²SCAN", "program": "our DFT code", "energy_above_hull_meV_per_atom": 0, "magnetic_order": "none"}, "notes_on_the_results": {"notes": ["Aligned by the mean electrostatic potential, HSE06's valence-band top lies 0.68 eV below r²SCAN's, and its conduction-band bottom 0.12 eV above r²SCAN's, whose gap is 0.01 eV with the supercell's settings. Since its bands meet or nearly do, r²SCAN's edges needn't be the same states as HSE06's, so whatever rests on them is rough. Unless it is said below, a deep level stays put while those edges move, so its depth changes by that edge's shift.", "The defect is neutral at every Fermi level, with no level in the gap. No negative state was found to be stable in the gap (though the crossing (0/−1) lies only 0.50 eV inside the conduction band).", "At a charge of 0, one O atom nearby moves 1.7 Å, into the empty site, and then has 2 O at 1.42 Å.", "By these energies the crystal can't form from O₂ at 1000 K and 1 bar (−1.10 eV for O), so the growth that needs the least of that gas is taken, whether or not it is the best.", "These numbers aren't settled, and are only for information. With the Fermi level at the valence-band top, the formation energy came out at 5.32 eV at a charge of +2.", "With the Fermi level at the valence-band top, the formation energy is 6.64 eV at a charge of −2 and 8.65 eV at −3. By these runs those charges are never stable, and in a larger cell the defect may not keep them.", "At a charge of +1, where it isn't stable, the last carriers may be the band's own, which only so small a cell holds near the defect. Only the nearest neighbours are listed, so longer bonds may be left out."]}, "run_times": {"this_property": ["Our DFT code, r²SCAN single point (32 atoms, 32 k-points): 19 s on 4 vCPUs (AMD EPYC).", "Our DFT code, HSE06 single point, 2 runs (32 atoms, 32 k-points): 2.8 to 3.0 min each on 16 vCPUs (AMD EPYC).", "Our DFT code, HSE06 single point with band energies (32 atoms, 32 k-points, bands at 3 k-points): 2.7 min on 32 vCPUs (AMD EPYC).", "Our DFT code, r²SCAN single point with band energies (32 atoms, 75 k-points, bands at 4 k-points): 11 s on 16 vCPUs (AMD EPYC).", "Our DFT code, r²SCAN DFPT permittivity and Born charges with their ground state (32 atoms, 3×3×3 k-mesh): 12 min on 16 vCPUs (AMD EPYC).", "Our DFT code, r²SCAN DFPT Γ-point phonons with their ground state (32 atoms, 3×3×3 k-mesh): 43 min on 16 vCPUs (AMD EPYC).", "pydefect, finite-size charge corrections, 40 runs: 2 to 3 s each on 4 vCPUs (AMD EPYC), summing to 93 s.", "Its runs, timed or not, include those on the perfect crystal, and any on an element, but not those behind its hull of competing phases."]}}